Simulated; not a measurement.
{"formula": "C7H9ClN4O2", "space_group": "P-1", "property": "band gap under pressure", "method": {"name": "r²SCAN+rVV10, from cells of slightly less and more volume with the shape and atoms relaxed, at 0 K", "program": "dft", "known_error": "In our tests of r²SCAN on nine mostly stiff crystals without moments, the gap's dE/d ln V was on average 1.0 eV from the measured one and its dE/dP 7 meV per GPa, though a soft crystal's error per GPa can be many times that."}, "notes": ["Its molecules, chains or layers are only weakly bound to one another, so the modulus, and any slope per GPa, is rough.", "The remaining notes are on the crystal's structure and ground state.", "In a crystal of molecules, the gap in r²SCAN+rVV10 was typically 35 to 45% narrower than by G₀W₀ in our tests."], "structure": {"cell": {"a": 5.806, "b": 7.671, "c": 10.325, "alpha": 97.06, "beta": 107.61, "gamma": 97.24}, "sites": [["C", "2i", 0.0331, 0.2315, 0.1894], ["C", "2i", 0.2103, 0.6459, 0.4571], ["C", "2i", 0.3168, 0.7356, 0.373], ["C", "2i", 0.4033, 0.3734, 0.143], ["C", "2i", 0.4272, 0.2934, 0.3685], ["C", "2i", 0.4329, 0.1903, 0.5675], ["C", "2i", 0.4245, 0.2169, 0.044], ["H", "2i", 0.0445, 0.7302, 0.9105], ["H", "2i", 0.06, 0.7191, 0.7401], ["H", "2i", 0.0088, 0.0864, 0.1771], ["H", "2i", 0.0172, 0.586, 0.4154], ["H", "2i", 0.2434, 0.1398, 0.9858], ["H", "2i", 0.2831, 0.4563, 0.086], ["H", "2i", 0.4184, 0.5452, 0.8006], ["H", "2i", 0.4644, 0.8712, 0.8999], ["H", "2i", 0.4923, 0.7359, 0.0296], ["O", "2i", 0.0209, 0.375, 0.8141], ["O", "2i", 0.2288, 0.8528, 0.1727], ["N", "2i", 0.1672, 0.7387, 0.2358], ["N", "2i", 0.2928, 0.309, 0.242], ["N", "2i", 0.3083, 0.2051, 0.4424], ["N", "2i", 0.3309, 0.6315, 0.5839], ["Cl", "2i", 0.2667, 0.0804, 0.6553]], "relaxed_in": "r²SCAN+rVV10", "starting_structure": "a measured one from the Crystallography Open Database"}, "values": {"gap_slope_with_pressure_meV_per_GPa": -82.9, "gap_slope_with_log_volume_eV": 1.15, "least_direct_gap_slope_with_log_volume_eV": 1.16, "hydrostatic_bulk_modulus_GPa": 13.8}, "ground_state": {"method": "r²SCAN+rVV10", "program": "dft", "energy_above_hull_meV_per_atom": 391, "band_gap_eV": 2.29, "magnetic_order": "none"}, "notes_on_the_results": {"notes": ["With 2% less and more volume (steps of 0.02 in ln V), and the shape and atoms relaxed, the pressure changes by +0.30 and −0.25 GPa, which is a bulk modulus of 13.8 GPa. Each 1% of volume changes a by 0.34%, b by 0.46% and c by 0.29%, and the angles too.", "The r²SCAN+rVV10 gap changes by −23 meV when squeezed and by +23 meV when stretched, so dE/d ln V is 1.15 eV and dE/dP is −82.9 meV per GPa.", "The gap stays direct, so the least direct gap has nearly the same slope.", "The remaining notes are on the crystal's structure and ground state.", "Its volume ends 6% smaller than in the measured structure from which it began. The calculation leaves out thermal and zero-point expansion."]}, "run_times": {"this_property": ["r²SCAN+rVV10 relaxation in a fixed cell, 11 runs (46 atoms, 96 k-points): from 27 s (4 steps) to 72 s (9 steps) on 16 vCPUs, summing to 8.3 min.", "r²SCAN+rVV10 single point with band energies, 3 runs (46 atoms, 24 k-points, bands at 81 k-points): 14 to 17 s each on 16 vCPUs, summing to 46 s.", "Together these used 2.4 vCPU-hours."]}}